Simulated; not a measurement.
{"formula": "BN", "space_group": "F-43m", "property": "the electronic and static permittivities, Born charges and optical vibrations at Γ", "method": {"name": "the dielectric response, starting from the crystal as relaxed in revPBE+D3", "program": "our DFT code", "run_in": "revPBE+D3", "as_run": ["Our DFT code calculated the response to a field and the vibrations at Γ by perturbation theory in revPBE+D3, for the relaxed crystal."], "by_quantity": ["birefringence: revPBE+D3, of the electrons alone, at long wavelengths; in size", "refractive index: revPBE+D3, of the electrons alone, at long wavelengths"], "in_general": "Perturbation theory gives the electronic permittivity and, except in most magnets, the Born charges. Where it can't take the ground state's functional, another stands in. Harmonic vibrations give the ions' part. Against measurements, r²SCAN's electronic permittivity was typically 5% off (HSE06's 2%), at worst 31% high or 66% low, and the top frequency 3%. Across 120 crystals, r²SCAN's static permittivity was typically 4% off below 20, and 21% above. Our DFT code gives the electrons' response and force constants. A repeat uses VASP. Our own scripts take slopes where runs give only forces or Berry phases, impose symmetry and sum rules, find the modes, and apply Gonze and Lee's formulas."}, "notes": ["Our DFT code calculated the response to a field and the vibrations at Γ by perturbation theory in revPBE+D3, for the relaxed crystal."], "values": {"electronic_permittivity": 4.6, "static_permittivity": 6.9, "refractive_index": 2.145, "birefringence": 0, "lowest_optical_vibration_at_Γ_in_cm⁻¹": 1055, "highest_vibration_at_Γ_without_the_longitudinal_shift_in_cm⁻¹": 1055, "highest_vibration_at_Γ_with_the_longitudinal_shift_in_cm⁻¹": 1289}, "structure": {"cell": {"a": 3.602}, "sites": [["B", "4a", 0, 0, 0], ["N", "4c", 0.25, 0.25, 0.25]], "relaxed_in": "revPBE+D3", "starting_structure": "a measured one from the Crystallography Open Database"}, "notes_on_the_results": {"notes": ["Electronic permittivity ε∞, with the ions held: 4.60. Well below the gap and above the vibrations, the mean gives a refractive index of 2.145.", "Born charges in e, as means over directions: B +1.91, N −1.91.", "Static permittivity, with the ions free and the cell held: 6.88. The ions' part comes from the vibration at 1055 cm⁻¹, whose kinetic energy is 56% B and 44% N.", "Optical vibrations at Γ, without the longitudinal shift, in cm⁻¹: 1055* (×3). Those marked * are infrared-active. With the field that a long polar wave brings, the highest frequency in any direction is 1289 cm⁻¹."]}, "run_times": {"this_calculation": ["Our DFT code, revPBE+D3 DFPT Γ-point phonons, permittivity and Born charges with their ground state (2 atoms, 9×9×9 k-mesh, 10×10×10 k-mesh for the field's response in a reduced basis): 10 s on 4 vCPUs (Intel Xeon)."]}}